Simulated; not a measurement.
{"formula": "Ba2TiS4", "space_group": "Pnma", "property": "point defect", "of": {"defect": "S vacancy", "site": ["S", "8d", 0.1672, 0.5096, 0.6503]}, "method": {"name": "r²SCAN+rVV10 supercell at one k-point, searched from several starting structures in PBEsol, corrected for its size, and set against HSE06's band edges", "program": "VASP 6.6.1, with our DFT code for the band edges and the permittivity, and pydefect 0.10.1 for the correction", "known_error": "Seven anion vacancies' levels were 0.6 eV from measured ones on average; formation energies were 0.5 eV off for Schottky and Frenkel pairs, nearly all in halides, and a like calculation of neutral oxygen vacancies was 0.8 eV off."}, "notes": ["Charges from +2 to 0 were calculated, in a supercell of 56 atoms whose images lie 11.4 Å apart. There, at one mean-value k-point, away from Γ, VASP relaxed seven defect structures with PBEsol, and then, with r²SCAN+rVV10, the best at each charge that the defect held. A relaxation stops, often at its first step in the second functional, once it is predicted to gain under 4 meV more in the first or 8 meV in the second, and that gain is counted. One that runs out of steps may have up to 50 meV left. The size correction (after Kumagai and Oba) uses a static permittivity of 12 to 20 by axis. Of two sites it is on the one that is lowest at a charge of +2, by 0.07 eV in PBEsol. Its other charges were started only there, and on another site its levels may differ.", "The remaining notes are on the crystal's structure and ground state.", "The gap in r²SCAN+rVV10 is typically 20 to 30% too narrow, by our tests."], "caution": "Some of these results are doubtful; see the notes after them.", "values": {"host_band_gap_eV": 2.96, "stable_charges": [2, 1, 0], "further_charges_may_be_stable": true, "transition_levels": [{"charges": "+2/+1", "above_valence_band_eV": 0.73, "below_conduction_band_eV": 2.22}, {"charges": "+1/0", "above_valence_band_eV": 2.54, "below_conduction_band_eV": 0.42}], "formation_energy_with_fermi_level_at_valence_band_top_eV": {"+2": -0.69, "+1": 0.05, "0": 2.59}, "formation_energy_with_fermi_level_in_mid_gap_eV": 1.52, "growth_for_these_energies": {"favours_the_defect": "most", "chemical_potentials_from_elements_at_0_K_eV": {"S": -1.5}, "in_equilibrium_with": ["solid Ba₃TiS₅ from the Materials Project", "solid BaTi₁₂S₁₆ (structure by analogy)"]}, "opposite_growth": {"chemical_potentials_from_elements_at_0_K_eV": {"S": -0.1}, "in_equilibrium_with": ["solid BaTiS₃ from Alexandria", "solid BaS₃ from the Materials Project"], "adds_to_formation_energy_eV": 1.4}, "unpaired_electrons": {"+2": 0, "+1": 1, "0": 0}, "capture_of_a_carrier": {"charge_before": 2, "captures": "electron", "zero_phonon_line_eV": 2.22, "relaxation_energy_eV": 0.53, "mean_phonon_energy_meV": 31, "huang_rhys_factor": 17.1, "classical_barrier_to_nonradiative_capture_eV": 1.37, "emission_peak_if_radiative_eV": 1.7, "emission_width_at_300_K_eV": 0.41}}, "structure": {"cell": {"a": 9.083, "b": 6.815, "c": 12.329}, "sites": [["Ba", "4c", 0.0246, 0.25, 0.1734], ["Ba", "4c", 0.367, 0.25, 0.9168], ["Ti", "4c", 0.2721, 0.25, 0.5737], ["S", "4c", 0.0187, 0.25, 0.9067], ["S", "4c", 0.1927, 0.25, 0.4009], ["S", "8d", 0.1672, 0.5096, 0.6503]], "relaxed_in": "r²SCAN+rVV10", "starting_structure": "a measured one from the Crystallography Open Database"}, "ground_state": {"method": "r²SCAN+rVV10", "program": "our DFT code", "energy_above_hull_meV_per_atom": 0, "magnetic_order": "none"}, "notes_on_the_results": {"notes": ["From another starting structure this defect rearranged the whole cell, so a lower form exists, its energies are upper limits, and its levels may be wrong.", "Aligned by the mean electrostatic potential, HSE06's valence-band top lies 0.33 eV below r²SCAN+rVV10's, and its conduction-band bottom 0.26 eV above r²SCAN+rVV10's, whose gap is 2.37 eV with the supercell's settings. Unless it is said below, a deep level stays put while those edges move, so its depth changes by that edge's shift.", "At a charge of +2, its nearest Ti (at first 2.22 Å away) moves about 0.15 Å inwards. At a charge of +1, with one unpaired electron and 84% of the atoms' spin on one Ti, its nearest Ti (at first 2.22 Å away) moves about 0.1 Å outwards. At a charge of 0, its nearest Ti (at first 2.22 Å away) moves about 0.05 Å outwards.", "At a charge of +2 the defect can capture an electron from the conduction-band bottom, which frees 2.22 eV. The atoms then move, by 4.4 amu^½ Å in mass-weighted distance, and give 0.53 eV to phonons, so the emission peaks at 1.70 eV. Of that relaxation, 0.22 eV is the correction for the cell's size, mostly for the ions' polarisation beyond it. The motion and its forces are only those within the cell. By the forces that set off that motion, the phonons' mean energy is 31 meV, and so the Huang–Rhys factor is 17. That makes the band 0.30 eV wide at half its height in the cold, and 0.41 eV at 300 K. The two states' parabolas cross 1.4 eV up, which is the classical barrier to capture without light. Any error in HSE06's gap passes into these energies. Stiff modes rule the phonons' mean energy, so the Huang–Rhys factor is a lower bound. In our tests in GaN, this method's emission peaks were 0.15 to 0.9 eV too low.", "It didn't settle on every site, so a lower one may have been missed. No run was made at a negative charge, since the search stops where PBEsol shows no level of the defect's own for more electrons, so such a state isn't ruled out.", "With the Fermi level less than 0.34 eV above the valence-band top its energy is below zero, so it would form until it had pushed the Fermi level back.", "HSE06 often makes so wide a gap too narrow, by a few tenths of an eV or, in the widest, by over 2 eV, so levels may lie further from one edge or both than is given, and one just inside the true gap may be missed. The edges' error also passes into the formation energies of charged states, and of those with a shallow or localised carrier.", "The remaining notes are on the crystal's structure and ground state.", "Learned potentials relaxed some other structures of this formula and put them higher, and DFT didn't calculate them, so one may still be lower."]}, "run_times": {"this_property": ["Our DFT code, r²SCAN single point (28 atoms, 18 k-points): 20 s on 4 vCPUs (AMD EPYC).", "Our DFT code, r²SCAN single point (28 atoms, 48 k-points): 13 s on 16 vCPUs (AMD EPYC).", "Our DFT code, r²SCAN single point with band energies, 2 runs (28 atoms, 18 k-points): 13 s (bands at 19 k-points) and 23 s (bands at 44 k-points) on 16 vCPUs (AMD EPYC).", "Our DFT code, HSE06 single point with band energies (28 atoms, 18 k-points, bands at 1 k-point): 3.7 min on 32 vCPUs (AMD EPYC).", "Our DFT code, r²SCAN single point with band energies (28 atoms, 32 k-points, bands at 4 k-points): 14 s on 16 vCPUs (AMD EPYC).", "Our DFT code, r²SCAN DFPT Γ-point phonons, permittivity and Born charges with their ground state (28 atoms, 24 k-points, further k-points of its own for the field's response): 1.8 min on 16 vCPUs (AMD EPYC).", "pydefect, finite-size charge corrections, 10 runs: 1 to 3 s each on 4 vCPUs (AMD EPYC), summing to 23 s.", "Its runs, timed or not, include those on the perfect crystal, and any on an element, but not those behind its hull of competing phases."]}}